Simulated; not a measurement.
{"property": "adsorption energy", "adsorbate": "Hacac", "adsorbate_name": "acetylacetone (enol)", "adsorbate_formula": "C5H8O2", "surface": "bare rutile TiO₂(110)", "series": ["Adsorption of Hacac on the bare (110) faces of rutile oxides, changing the metal", "Adsorption of Hacac on bare TiO₂ and SrTiO₃, changing the form and face", "Adsorption of Hacac on rutile TiO₂(110), changing how the surface is ended"], "definition": "The energy of the slab with one adsorbate, less those of the relaxed clean slab and the free adsorbate, so that a negative one means binding. It has no zero-point, thermal or spin–orbit term.", "method": "Plane-wave PAW DFT, with a dipole correction and Gaussian smearing of 0.01 eV, extrapolated to none. r²SCAN+rVV10 relaxed the slabs at a cutoff of 570 eV with a shifted 2×2 mesh. rev-vdW-DF2, RPBE-D3, HSE06-D3 and ωB97M-V are self-consistent single points on those structures, at 510 eV (570 for ωB97M-V). D3 is the dftd3 library's, with zero damping for RPBE and Becke–Johnson damping for HSE06. The free adsorbate is in a box, at Γ, relaxed from a conformer that the learned potential OrbMol chose. The DFT code's cutoffs are the middle of a smooth edge, and its single points have its search for lower electronic states. The slab's runs have no spin, and that with the adsorbate was tested for a magnetic state.", "slab": "The slab was cut from the bulk crystal, with 3 trilayers, of which the lowest is held. Its back has split water, which stands in for the crystal below. Its cell has 78 O, 12 H and 36 Ti, and one adsorbate on one side, which is 0.87 per nm².", "search": "The learned potential PET-MAD with D3 and another learned potential proposed poses from 240 starts and 48 further moves. DFT took a few steps in 13 trials, and went on to relax 5. The search was for the whole molecule, and didn't look for its reactions, whose products may lie much lower. Starts were put in contact, so a barrier may lie between the gas and a structure here.", "known_errors": "Against 25 measured energies of small molecules on bare MgO, TiO₂ and ZnO, r²SCAN+rVV10 passed our check. It missed them by 0.12 eV on average (20% of their mean), always binding too strongly, and changes between like cases by 0.08 eV (23%). The other methods' errors in the energies were 9% in rev-vdW-DF2, 17% in RPBE-D3, 24% in HSE06-D3 and 19% in ωB97M-V. In 76 adsorptions of molecules on silicon and, less often, its oxide and nitride, mostly weak ones, the mean differences from our values corrected to CCSD(T) were 8% (0.05 eV) for r²SCAN+rVV10, 10% for rev-vdW-DF2, 12% for ωB97M-V, 15% for RPBE-D3 and 17% for HSE06-D3. In 70 random cases, two searches that were at least as thorough as this one differed by over 0.05 eV in five (by up to 1.2 eV, or about 50%), and in a sixth only one of them found a minimum with the molecule whole. So a lower structure is missed in a few per cent or more. In 25 cases, 1.3 to 2 times the area moved the energy by 0.02 eV on average (1%), and 0.19 at most. In 27 cases on nine crystalline faces, a slab half as thick again moved it by 0.01 eV on average (1%) and 0.08 at most, but on rutile TiO₂(110) the thickness moved it by up to 0.3 eV (12%).", "notes": ["Binding on this face swings with the number of layers. On the bare slab, split water is bound about 0.1 eV (8%) more strongly than the mean for six and seven layers, and NH₃ within 2% of it. The slab's highest filled level lies in its lower half, about 0.3 eV inside the upper half's gap."], "adsorption_energy_eV": {"r²SCAN+rVV10": -1.71, "rev-vdW-DF2": -1.39, "RPBE-D3": -1.26, "HSE06-D3": -1.7, "ωB97M-V": -1.8}, "agreement": "The 5 functionals agree on the sign. They span 0.54 eV, or 32% of r²SCAN+rVV10's value.", "lower_product_from_another_start": {"about": "So in r²SCAN+rVV10 the whole adsorbate is at best metastable. The barrier to this wasn't calculated and may be high, and other products may lie lower.", "binding": "It is split into C5H7O2 (bonded to the surface's Ti) and H (bonded to the surface's O). Within the adsorbate 1 O–H bond opened.", "energy_from_the_same_zero_eV": {"r²SCAN+rVV10": -2.3, "rev-vdW-DF2": -1.89, "RPBE-D3": -1.68, "HSE06-D3": -2.35, "ωB97M-V": -2.44}}, "log10_of_the_desorption_rate_per_s": {"about": "Only an estimate, which takes the binding energy for the barrier. Its prefactor of 1e16 per second is assumed, and could be off by two or three powers of ten. Each 0.1 eV of error in the energy is about another, and r²SCAN+rVV10 mostly binds too strongly, so the true rate is probably higher, and may lie outside the range. A reaction may come first.", "150 °C": {"r²SCAN+rVV10": -4, "range_over_the_functionals": [-5, 1]}, "300 °C": {"r²SCAN+rVV10": 1, "range_over_the_functionals": [0, 5]}}, "in_r²SCAN+rVV10": {"geometry": {"about": "A bond here is a distance within 0.4 Å of the sum of two covalent radii, or 0.3 Å with H.", "binding": "2 of its O are each bonded to 1 Ti of the surface.", "bonds_to_the_surface": {"adsorbate O (which had bonds to 1 C) to surface Ti (which had bonds to 5 O)": {"ang": [2.16], "bond_index_ICOBI": [0.29]}, "adsorbate O (which had bonds to 1 C and 1 H) to surface Ti (which had bonds to 5 O)": {"ang": [2.41], "bond_index_ICOBI": [0.15]}}, "height_of_its_lowest_O_over_the_outermost_O_ang": 0.85, "its_most_changed_bonds_free_and_adsorbed_ang": {"O–H": [[1.036, 1.01]], "C–O": [[1.312, 1.336], [1.254, 1.275]], "C–C": [[1.501, 1.486], [1.486, 1.474], [1.426, 1.417], [1.376, 1.372]]}, "angles_free_and_adsorbed_deg": {"at its bonded O": [[104.2], [105.6]]}, "largest_move_in_the_slab_but_for_H_ang": {"Ti": 0.13}, "shortest_distance_to_its_periodic_images_ang": 5.87}, "parts_of_the_energy_eV": {"straining_the_slab": 0.32, "straining_the_adsorbate": 0.11, "between_its_periodic_images_without_the_slab": 0.0, "joining_the_two_in_those_shapes": -2.14}, "rVV10's_term_within_the_whole_eV": -0.55, "bader_charges_e": {"net_on_the_adsorbate's_atoms": 0.09, "at_its_closest_bonds_before_and_after": {"adsorbate O (which had bonds to 1 C)": [-1.2, -1.25], "adsorbate O (which had bonds to 1 C and 1 H)": [-1.2, -1.21], "surface Ti (which had bonds to 5 O)": [2.33, 2.37]}}, "dipole_of_the_free_adsorbate_debye": 3.12, "shift_of_the_vacuum_level_on_adsorption_eV": -1.4, "structure": {"about": "In Å, from the slab's nearest atom, with z along the outward normal.", "cell_ang": [[10.972, 0.0, 0.0], [3.312, 10.46, 0.0], [0.0, 0.0, 31.0]], "adsorbate": ["C 0.09 1.80 3.58", "C -0.67 0.63 3.06", "O -0.13 -0.09 2.16", "C -1.93 0.29 3.59", "C -2.63 -0.82 3.17", "C -3.97 -1.21 3.65", "O -2.08 -1.67 2.30", "H 0.96 1.42 4.12", "H -0.51 2.41 4.25", "H 0.46 2.41 2.76", "H -2.39 0.94 4.32", "H -3.90 -2.17 4.16", "H -4.38 -0.46 4.32", "H -4.64 -1.34 2.80", "H -1.14 -1.33 2.15"], "nearest_atoms_of_the_slab": ["Ti 0.00 0.00 0.00", "O -0.49 -1.88 0.10", "Ti -2.41 -1.74 -0.09", "O 0.44 4.35 1.31", "O -6.69 -0.87 1.31", "O -4.33 -1.64 0.20", "O 0.47 1.88 0.17", "O -1.95 0.13 0.10", "O -4.30 0.86 1.30", "O -1.91 2.59 1.29", "O 1.93 -0.10 0.14", "O -2.89 -3.62 0.15", "Ti -0.75 3.51 0.21", "Ti -5.52 0.02 0.22", "O -0.50 -4.33 1.30", "O 1.88 -2.59 1.30", "Ti 0.71 -3.49 0.22", "Ti 2.36 1.76 -0.15", "Ti -4.78 -3.48 -0.15", "O 2.84 3.61 0.21", "Ti -3.12 1.75 0.21", "O -6.70 -3.38 0.21"]}}, "orbital_levels_from_the_vacuum_eV": {"about": "A thin slab's edges differ from a thick crystal's, and may be those of either face. An empty level within 1.2 eV of the vacuum is left out.", "r²SCAN+rVV10": {"clean_slab_over_the_whole_zone": {"highest_filled": -7.53, "lowest_empty": -5.3}, "free_adsorbate": {"highest_filled": -6.14, "lowest_empty": -2.11}, "clean_slab_on_the_mesh": {"highest_filled": -7.59, "lowest_empty": -5.22}, "with_the_adsorbate_on_the_mesh": {"highest_filled": -6.19, "lowest_empty": -3.8, "shares_of_those_on_the_adsorbate": [0.0, 0.0]}}, "HSE06": {"clean_slab_over_the_whole_zone": {"highest_filled": -8.26, "lowest_empty": -4.88}, "free_adsorbate": {"highest_filled": -6.67, "lowest_empty": -1.78}, "clean_slab_on_the_mesh": {"highest_filled": -8.33, "lowest_empty": -4.82}, "with_the_adsorbate_on_the_mesh": {"highest_filled": -6.91, "lowest_empty": -3.39, "shares_of_those_on_the_adsorbate": [0.0, 0.0]}}}, "runs_below": "They are those on the slab with its adsorbate, and any that ran out of memory. The references' had like inputs, and are left out with their warnings. The first steps were stopped after six on purpose, which the DFT code can call a failure.", "run_times": ["relaxations with a learned potential, and not DFT (141 atoms): 58 s on one shared H100.", "search for poses with the learned potential PET-MAD-S 1.6.0 and D3 (141 atoms): 1,720 s on 16 vCPUs (AMD EPYC).", "r²SCAN+rVV10 first steps from several poses in the DFT code, 4 runs (141 atoms): 569 to 1,272 s each on 8 vCPUs (AMD EPYC, Intel Xeon).", "r²SCAN+rVV10 relaxation, 5 runs (141 atoms): 434 to 921 s each on 8 vCPUs (AMD EPYC, Intel Xeon).", "r²SCAN+rVV10 single point, 2 runs (141 atoms): 428 to 1,026 s each on 16 vCPUs (AMD EPYC).", "rev-vdW-DF2 and RPBE single points, 2 runs (141 atoms): 160 to 162 s each on 8 vCPUs (AMD EPYC).", "HSE06 single point, 2 runs (141 atoms): 28 s each on one H200.", "ωB97M-V single point, 2 runs (141 atoms): 72 to 78 s each on one H200."]}